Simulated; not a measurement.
{"formula": "Ba2NiH6", "space_group": "Cmce", "property": "electric field gradients and quadrupole couplings", "method": {"name": "r²SCAN", "program": "our DFT code", "known_error": "In our tests on 74 crystals, 83 quadrupole couplings of various elements lay typically 10% from the measured ones, and within 25% four times in five, though small ones can be far off."}, "notes": ["The gradients are for atoms at rest. Vzz is the tensor's principal value of largest size. A coupling is the size of eQVzz/h, for the isotope's tabulated quadrupole moment Q (Stone, IAEA, INDC(NDS)-0833, 2021). A site's number counts its element's sites in the structure's order.", "The gradient at Ni is less sure than the known error says. In our repeats of gradients over 0.3 × 10²¹ V/m² that passed our other checks, our DFT code's and VASP's sizes differed by over a quarter at 17 of 48 sites of Ni and 12 of 44 of Ir, against 4% of all others.", "Our tests had no ²H.", "The remaining notes are on the crystal's structure and ground state.", "The gap in r²SCAN is typically 20 to 30% too narrow, by our tests."], "values": {"sites": {"Ba": {"Vzz_1e21_V_per_m2": -0.35, "asymmetry": 0.34, "Vzz_axis": "along a", "isotope": "137Ba", "quadrupole_coupling_size_MHz": 1.98, "highest_NQR_line_MHz": 1.01}, "Ni": {"Vzz_1e21_V_per_m2": 1.86, "asymmetry": 0.5, "isotope": "61Ni", "quadrupole_coupling_size_MHz": 7.3, "highest_NQR_line_MHz": 3.8}, "H1": {"Vzz_1e21_V_per_m2": 0.95, "asymmetry": 0.07, "isotope": "2H", "quadrupole_coupling_size_MHz": 0.066, "highest_NQR_line_MHz": 0.05}, "H2": {"Vzz_1e21_V_per_m2": 0.058, "asymmetry": 0.0, "isotope": "2H", "quadrupole_coupling_size_MHz": 0.004, "highest_NQR_line_MHz": 0.003}, "H3": {"Vzz_1e21_V_per_m2": 0.8, "asymmetry": 0.1, "isotope": "2H", "quadrupole_coupling_size_MHz": 0.056, "highest_NQR_line_MHz": 0.043}}}, "structure": {"cell": {"a": 14.641, "b": 5.801, "c": 5.801}, "sites": [["Ba", "8d", 0.3606, 0, 0], ["Ni", "4a", 0, 0, 0], ["H", "8d", 0.1045, 0, 0], ["H", "8e", 0.25, 0.2501, 0.25], ["H", "8f", 0, 0.189, 0.189]], "relaxed_in": "r²SCAN", "starting_structure": "a guess, made by putting other elements into another crystal's structure, and relaxing or resizing it with learned potentials"}, "ground_state": {"method": "r²SCAN", "program": "our DFT code", "energy_above_hull_meV_per_atom": 0, "magnetic_order": "none"}, "run_times": {"this_property": ["Our DFT code, r²SCAN single point with electric field gradients (18 atoms, 160 k-points): 24 s on 4 vCPUs (Intel Xeon)."]}}